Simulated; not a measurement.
{"formula": "CaRu4Sn6", "space_group": "I-42m", "property": "relaxed structure and formation energy", "method": {"name": "r²SCAN", "program": "dft", "known_error": "On alloys and other crystals with few anions or none in our tests, it missed measured formation enthalpies by 0.05 eV per atom and volumes by 1.5% on average. Its competing phases and elements may have used any of our builds. Put on one zero, their energies agreed within 0.13 meV per atom in nine of ten, but about one magnetic run in fifty ended in another state."}, "notes": ["A learned potential took the relaxation's first steps, and DFT finished it. No distortion of lower symmetry was looked for, except any that an order of spins or orbitals brings, so the crystal may be unstable against one.", "The values with spin–orbit coupling rest on a further run, with no atom moved. All the others leave it out.", "The hull is built from a list of measured and predicted phases of these elements, in the same method. Most of those were relaxed by a learned potential and then loosely by DFT, which in a few left the potential's cell as it was.", "In our tests the cohesive energies of 22 transition metals missed by 0.4 eV per atom on average, and a compound carries its elements' errors in proportion.", "The states at the Fermi level are averaged over about 0.1 eV.", "A label such as Sn1 counts that element's sites, in the structure's order.", "The formation energy is relative to fcc Ca, hcp Ru and grey Sn.", "Our list of phases has no other structure of this formula, so none was compared.", "r²SCAN puts grey tin, the reference for Sn, about 0.1 eV per atom too far below white tin, the metal (against the real difference in Mehl et al., arXiv:2010.07168). So a metal's formation energy can be about 0.1 eV too high for each Sn atom, as our fit to measured intermetallics also finds, with a wide scatter. That changes its energy above the hull only where elemental Sn is a competing phase."], "structure": {"cell": {"a": 6.886, "c": 9.845}, "sites": [["Ca", "2a", 0, 0, 0], ["Ru", "8i", 0.1665, 0.1665, 0.4189], ["Sn", "4c", 0, 0.5, 0], ["Sn", "8i", 0.1788, 0.1788, 0.7076]], "relaxed_in": "r²SCAN", "before_relaxation": {"source": "a calculated one from the Open Quantum Materials Database", "space_group": "I-42m", "cell": {"a": 6.928, "c": 9.932}, "sites": [["Ca", "2a", 0, 0, 0], ["Ru", "8i", 0.167, 0.167, 0.4197], ["Sn", "4c", 0, 0.5, 0], ["Sn", "8i", 0.1789, 0.1789, 0.7079]]}}, "values": {"formation_energy_eV_per_atom": -0.266, "energy_above_hull_meV_per_atom": 0, "cohesive_energy_eV_per_atom": 4.52, "band_gap_eV": 0.0, "states_at_fermi_level_per_eV_per_atom": 0.55, "unenhanced_sommerfeld_coefficient_mJ_per_K2_per_mol_of_atoms": 1.3, "density_g_per_cm3": 8.23, "volume_Å3_per_atom": 21.22, "magnetic_order": "none", "formation_energy_with_spin_orbit_eV_per_atom": -0.264, "band_gap_with_spin_orbit_eV": 0.0, "states_at_fermi_level_with_spin_orbit_per_eV_per_atom": 0.57, "dimensions_of_bonding": 3, "is_polar": false, "nearest_neighbours_Å": {"Ru–Sn": 2.57, "Ca–Ru": 3.34}, "neighbours": {"Ca": "4 Ru at 3.34 Å and 12 Sn (4 at 3.36, 4 at 3.44 and 4 at 3.74 Å)", "Ru": "6 Sn (1 at 2.57, 4 at 2.69 and 1 at 2.84 Å), 2 Ru at 2.79 Å and 1 Ca at 3.34 Å [1 more Ru at 3.24 Å]", "Sn1": "4 Ru at 2.69 Å, 4 Sn at 3.25 Å and 2 Ca at 3.44 Å", "Sn2": "4 Ru (1 at 2.57, 2 at 2.69 and 1 at 2.84 Å), 3 Sn (2 at 3.25 and 1 at 3.48 Å) and 2 Ca at 3.36 and 3.74 Å [4 more Sn at 3.68 Å]"}, "lowest_mixture_of_other_formulas": [{"formula": "Ru2Sn3", "space_group": "P-4c2", "share_of_atoms": 0.455, "formation_energy_eV_per_atom": -0.151, "structure_is_from": "the Materials Project"}, {"formula": "CaRuSn3", "space_group": "Pm-3n", "share_of_atoms": 0.455, "formation_energy_eV_per_atom": -0.401, "structure_is_by_analogy": true}, {"formula": "Ru", "share_of_atoms": 0.091}], "energy_above_that_mixture_meV_per_atom": -15}, "notes_on_the_results": {"notes": ["The relaxed crystal is itself among the listed phases, one from OQMD.", "No lower state came from starting with parallel or opposed spins."]}, "run_times": {"relaxation_and_ground_state": ["The learned potential PET-MAD, first guess at the structure, which DFT may not use (11 atoms): 12 s on 4 vCPUs (AMD EPYC).", "r²SCAN single point, 8 runs (11 atoms): from 12 s (5×5×5 k-mesh, light settings) to 31 s (75 k-points, spin-polarised) on 4 vCPUs (AMD EPYC), summing to 3.1 min.", "r²SCAN single point, 4 runs (spin-polarised, light settings): from 12 s (11 atoms, 5×5×5 k-mesh) to 17 s (22 atoms, 72 k-points) on 16 vCPUs (AMD EPYC), summing to 59 s.", "r²SCAN relaxation (11 atoms, 200 k-points, 6 steps): 14 s on 16 vCPUs (AMD EPYC).", "r²SCAN single point with band energies (11 atoms, 200 k-points, bands at 106 k-points): 17 s on 16 vCPUs (AMD EPYC).", "r²SCAN single point with density of states (11 atoms, 75 k-points, 600-point k-mesh for the density of states): 29 s on 4 vCPUs (AMD EPYC).", "r²SCAN+SOC single point with density of states (11 atoms, 75 k-points, 600-point k-mesh for the density of states): 23 s on 16 vCPUs (AMD EPYC).", "Together these used 45 vCPU-minutes."]}}